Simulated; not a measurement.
{"reaction": "HfCl3(OAc) → HfCl3 + OAc", "what": "Loss of OAc from (acetato)trichlorohafnium as a radical, in the gas", "ligands": {"OAc": "acetato"}, "about": "Each species is calculated as one uncharged molecule in vacuum, in its lowest form found, whatever its form in a real solid, liquid or vapour. Molecules are chosen to fill series, and some have never been made.", "series": ["Loss of OAc from MCl3(OAc) as a radical, in the gas", "Loss of X from HfCl3X as a radical, in the gas"], "method": {"program": "The DFT code, in Gaussian basis sets, with all electrons and scalar relativity (X2C).", "structures": "Shapes, conformers and spins were searched with the learned potential OrbMol-v2. The lowest few of each spin were then relaxed in PBE0-D3(BJ), which also gave the harmonic vibrations. That used x2c-TZVPPall on C and H, and the energies' basis on other atoms.", "energies": "Single points on those structures, each with a search for lower electronic states, in x2c-TZVPPall (quadruple zeta from K on) with added diffuse functions, and with no counterpoise correction. Open shells are unrestricted, and so is a singlet where that lowers it. Each species has the spin that is lowest in ωB97M-V, which is the main method. ωB97M(2) is a double hybrid. Its second-order term can fail badly for a partly filled d shell, above all in the first row.", "CCSD(T)": "On restricted Hartree–Fock orbitals, in x2c-TZVPPall, plus MP2's change on going to x2c-QZVPPall with added diffuse functions. Hf to Hg instead have cc-pwCVTZ-PP and cc-pwCVQZ-PP, with core potentials. The valence is correlated, with any shells just under it, and the rest is frozen. It isn't extrapolated to a complete basis. Where CCSD(T)'s reference wasn't Hartree–Fock's lowest determinant, both runs of MP2 kept that reference, by maximum overlap. ", "thermal_terms": "An ideal gas at 1 bar, of rigid rotors with PBE0-D3(BJ)'s unscaled harmonic vibrations. The entropy of modes under about 100 cm⁻¹ is damped by Grimme's formula. Only one conformer counts, so entropies and free energies of floppy molecules are rough. All the methods share these terms, and the spin–orbit shift.", "charges_and_bond_orders": "Intrinsic charges and spin populations come from the DFT code's own form of intrinsic atomic orbitals, and bond orders are Wiberg–Mayer indices in similar orbitals.", "spin_orbit_coupling": "Its shift is that of self-consistent two-component PBE0, in a triple-zeta basis with spin–orbit core potentials on heavy atoms. A light degenerate radical has its first-order lowering instead, and a free F, Cl or Br atom has its hydride's shift plus that lowering (an atom's from the DFT code's built-in PBE atom)."}, "check_against_measurements": "This reaction counts as unchecked, as the check had too few cases like it. On 30 measured transition metals' bond enthalpies (nearly all to F, Cl or methyl, and none of them to Zr or Hf), ωB97M-V is off by a mean of 18 kJ/mol (4.8%), and passes the marks that were set beforehand.", "check_of_the_search": "Of 139 random reactions that were searched again, with 2.5 times the effort and other random starts, 0 of 263 species and 2 of 32 saddles came out over 4 kJ/mol lower. The largest fall in a barrier was 41 kJ/mol (13%). The reaction enthalpies moved by a mean of 0.1 kJ/mol (0.04%). That leaves out 1 whose repeat hadn't ended.", "doubts": ["Some of these results are doubtful; see the notes after them."], "products_less_reactants": {"enthalpy_at_298_K_kJ_per_mol": {"ωB97M-V": 551.2, "PBE0-D3(BJ)": 522.1, "r²SCAN-D4": 510.6, "ωB97M(2)": 550.5, "CCSD(T)": 557.0}, "agreement": "The 5 values agree on its sign. They span 46 kJ/mol, or 8% of ωB97M-V's.", "its_parts_kJ_per_mol": {"ωB97M-V electronic energy": 562.5, "spin–orbit shift": -0.9, "PBE0-D3(BJ) zero-point energy": -10.9, "heating to 298 K": 0.6}, "PBE0-D3(BJ)_entropy_at_298_K_J_per_mol_K": 176, "ωB97M-V_Gibbs_energy_at_1_bar_kJ_per_mol": {"298 K": 499, "500 K": 462, "700 K": 426}, "D3(BJ)_dispersion's_part_of_PBE0's_value_kJ_per_mol": 10.8}, "the_broken_bond_in_PBE0-D3(BJ)": {"ligand": "OAc", "binds": "by 2 of its 2 possible donor atoms", "distances_Å": {"Hf–O": [2.133, 2.195]}, "sum_of_those_bonds'_orders": 0.91, "ligand's_intrinsic_charge_e": -0.4, "ligand's_Bader_charge_e": -0.67, "electronic_energy_to_part_the_unrelaxed_fragments_kJ_per_mol": 582, "their_relaxation_afterwards_kJ_per_mol": {"the rest": -41, "the ligand": -8}}, "ceilings_on_the_rate": {"method": "A rough ceiling, as no path was searched: the equilibrium constant, times the rate at which the two products would rejoin if every collision of hard spheres 5 Å across did so, and at most kT/h. A barrier to rejoining, a change of spin or the need to line up makes the real rate lower, perhaps by powers of ten. It's the forward rate alone, in the high-pressure limit, so a small molecule at a reactor's pressure can be far slower, and a surface far faster. The rates aren't checked against measurements, and an error of 10 kJ/mol changes one 8-fold at 300 °C. The methods share their entropies, whose error can be tenfold too, and isn't in the spread.", "200 °C": {"log10_of_the_rate_per_s": {"ωB97M-V": -41.8, "PBE0-D3(BJ)": -38.6, "r²SCAN-D4": -37.3, "ωB97M(2)": -41.7, "CCSD(T)": -42.4}, "spread_across_methods_in_powers_of_ten": 5.1, "in_ωB97M-V": {"set_by": "the products' parting", "ΔH_kJ_per_mol": 549, "log10_of_the_prefactor_of_exp(−ΔH/RT)_per_s": 18.9}}, "300 °C": {"log10_of_the_rate_per_s": {"ωB97M-V": -31.2, "PBE0-D3(BJ)": -28.5, "r²SCAN-D4": -27.5, "ωB97M(2)": -31.1, "CCSD(T)": -31.7}, "spread_across_methods_in_powers_of_ten": 4.2, "in_ωB97M-V": {"set_by": "the products' parting", "ΔH_kJ_per_mol": 548, "log10_of_the_prefactor_of_exp(−ΔH/RT)_per_s": 18.8}}, "400 °C": {"log10_of_the_rate_per_s": {"ωB97M-V": -23.7, "PBE0-D3(BJ)": -21.5, "r²SCAN-D4": -20.6, "ωB97M(2)": -23.7, "CCSD(T)": -24.2}, "spread_across_methods_in_powers_of_ten": 3.6, "in_ωB97M-V": {"set_by": "the products' parting", "ΔH_kJ_per_mol": 547, "log10_of_the_prefactor_of_exp(−ΔH/RT)_per_s": 18.7}}}, "species": [{"species": "HfCl3(OAc)", "name": "(acetato)trichlorohafnium", "formula": "C2H3Cl3HfO2", "spin": "singlet", "starts_relaxed": {"by the learned potential": 24, "by DFT, until clearly higher": 1}, "in_PBE0-D3(BJ)": {"bonds_to_the_centre": [{"ligand": "Cl", "count": 2, "distances_Å": {"Hf–Cl": 2.314}, "bond_order": 1.06, "relaxed_force_constant_N_per_m": 239, "ligand's_intrinsic_charge_e": -0.32}, {"ligand": "Cl", "count": 1, "distances_Å": {"Hf–Cl": 2.329}, "bond_order": 1.02, "relaxed_force_constant_N_per_m": 238, "ligand's_intrinsic_charge_e": -0.34}, {"ligand": "OAc", "count": 1, "binds": "by 2 of its 2 possible donor atoms", "distances_Å": {"Hf–O": [2.133, 2.195]}, "sum_of_those_bonds'_orders": 0.91, "ligand's_intrinsic_charge_e": -0.4}], "angles_degrees": {"Cl–Hf–Cl": [103, 114], "Cl–Hf–O": [89, 94, 120, 121, 149], "O–Hf–O": [60]}, "centre's_charge_e": {"intrinsic": 1.39, "Bader": 2.54}, "dipole_moment_D": 4.63, "highest_filled_level_eV": -9.05, "orbital_gap_eV": 7.08, "zero_point_energy_kJ_per_mol": 144.1, "entropy_at_298_K_J_per_mol_K": 456, "strongest_harmonic_infrared_bands_[cm⁻¹,km/mol]": [[371, 76], [390, 94], [736, 112], [1519, 317], [1583, 258]], "atoms_Å": "Hf 0.000 0.000 0.000; Cl 1.408 -1.506 -1.051; Cl 1.439 1.171 1.408; Cl -1.473 -0.993 1.484; O -0.493 1.839 -0.962; C -1.312 1.274 -1.767; C -2.029 2.060 -2.797; O -1.455 0.026 -1.643; H -2.862 1.492 -3.201; H -2.359 3.008 -2.376; H -1.324 2.286 -3.601"}}, {"species": "HfCl3", "name": "hafnium trichloride", "formula": "Cl3Hf", "spin": "doublet", "⟨S²⟩_in_ωB97M-V": 0.751, "starts_relaxed": {"by the learned potential": 16, "by DFT, until clearly higher": 5}, "in_PBE0-D3(BJ)": {"bonds_to_the_centre": [{"ligand": "Cl", "count": 3, "distances_Å": {"Hf–Cl": 2.307}, "bond_order": 1.06, "relaxed_force_constant_N_per_m": 251, "ligand's_intrinsic_charge_e": -0.33}], "angles_degrees": {"Cl–Hf–Cl": [120]}, "centre's_charge_e": {"intrinsic": 1.0, "Bader": 1.93}, "centre's_intrinsic_spin_population": 1.05, "dipole_moment_D": 0.0, "highest_filled_level_eV": -6.13, "orbital_gap_eV": 3.63, "zero_point_energy_kJ_per_mol": 8.3, "entropy_at_298_K_J_per_mol_K": 347, "strongest_harmonic_infrared_bands_[cm⁻¹,km/mol]": [[393, 173]], "atoms_Å": "Hf 0.000 0.000 0.000; Cl 0.525 -2.243 0.124; Cl -2.089 0.659 -0.722; Cl 1.567 1.585 0.594"}}, {"species": "OAc", "name": "the neutral radical of the acetato ligand", "formula": "C2H3O2", "smiles": "CC([O])=O", "spin": "doublet", "⟨S²⟩_in_ωB97M-V": 0.757}], "notes_on_the_results": {"doubts": ["The DFT code warned of OAc in CCSD(T) (other roots, reference not lowest), so that method's value is less sure."]}, "run_times": ["search over shapes, conformers and spins, with the learned potential OrbMol-v2, 3 runs (4 to 11 atoms): 13 to 46 s each on 4 vCPUs (AMD EPYC).", "PBE0-D3(BJ) relaxations and vibrations, in the DFT code (11 atoms): 339 s on 8 vCPUs (AMD EPYC).", "single points in four functionals, with PBE0's charges and bond orders, in the DFT code (11 atoms): 132 s on 8 vCPUs (AMD EPYC).", "PBE0-D3(BJ) relaxations and vibrations, in the DFT code, 2 runs (4 to 7 atoms): 73 to 500 s each on 4 vCPUs (AMD EPYC).", "single points in four functionals, with PBE0's charges and bond orders, in the DFT code, 2 runs (4 to 7 atoms): 21 to 69 s each on 4 vCPUs (AMD EPYC).", "PBE0 single points without and with spin–orbit coupling, in the DFT code, 3 runs (4 to 11 atoms): 17 to 28 s each on 4 vCPUs (AMD EPYC).", "CCSD(T) in a triple-zeta basis, and MP2 in a quadruple-zeta one, in the DFT code (11 atoms): 323 s on 16 vCPUs (AMD EPYC).", "CCSD(T) in a triple-zeta basis, and MP2 in a quadruple-zeta one, in the DFT code, 3 runs (4 to 7 atoms): 58 to 118 s each on 8 vCPUs (AMD EPYC, Intel Xeon).", "PBE0-D3(BJ) single points of the two unrelaxed fragments, in the DFT code (4 atoms): 20 s on 4 vCPUs (AMD EPYC)."]}